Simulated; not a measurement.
{"formula": "KFe2S3", "space_group": "Cmcm", "property": "electric field gradients and quadrupole couplings", "method": {"name": "r²SCAN", "program": "dft", "known_error": "In our tests on 74 crystals, none a known magnet or with a U, 83 quadrupole couplings lay typically 10% from the measured ones, but small ones can be far off, and in four salts with nearly degenerate d orbitals Fe's Mössbauer splittings were mostly 1.6 to 3 times too large."}, "notes": ["The gradients are for atoms at rest. Vzz is the tensor's principal value of largest size. A coupling is the size of eQVzz/h, for the isotope's tabulated quadrupole moment Q (Stone, IAEA, INDC(NDS)-0833, 2021). A site's number counts its element's sites in the structure's order.", "The gradients are those of the magnetic state, whose order, uneven filling of the orbitals or slight distortion can give a site a gradient or an asymmetry that the structure's symmetry forbids. Where it makes a site's atoms differ, the largest is given. An NQR line leaves out the hyperfine field of that order, which would split it.", "The remaining notes are on the crystal's structure and ground state.", "r²SCAN can choose the wrong magnetic order, or give one to a crystal that really has none."], "caution": "The crystal's structure or ground state is in some doubt; see the notes after the results.", "values": {"sites": {"K": {"Vzz_1e21_V_per_m2": 0.41, "asymmetry": 0.34, "Vzz_axis": "along b", "isotope": "39K", "quadrupole_coupling_size_MHz": 0.592, "highest_NQR_line_MHz": 0.302}, "Fe": {"Vzz_1e21_V_per_m2": 3.01, "asymmetry": 0.38}, "S1": {"Vzz_1e21_V_per_m2": -2.66, "asymmetry": 0.42, "isotope": "33S", "quadrupole_coupling_size_MHz": 4.47, "highest_NQR_line_MHz": 2.3}, "S2": {"Vzz_1e21_V_per_m2": -3.66, "asymmetry": 0.14, "isotope": "33S", "quadrupole_coupling_size_MHz": 6.14, "highest_NQR_line_MHz": 3.08}}}, "structure": {"cell": {"a": 9.016, "b": 11.21, "c": 5.464}, "sites": [["K", "4c", 0, 0.1709, 0.25], ["Fe", "8e", 0.352, 0, 0], ["S", "4c", 0, 0.6157, 0.25], ["S", "8g", 0.2199, 0.8877, 0.25]], "relaxed_in": "r²SCAN", "starting_structure": "a measured one from the Crystallography Open Database"}, "ground_state": {"method": "r²SCAN", "program": "dft", "energy_above_hull_meV_per_atom": 0, "magnetic_order": "antiferromagnetic"}, "notes_on_the_results": {"notes": ["The remaining notes are on the crystal's structure and ground state.", "Without a U, the gap in r²SCAN of a compound with moments on an open d shell can be several times too narrow."]}, "run_times": {"this_property": ["r²SCAN single point with electric field gradients (24 atoms, 64 k-points, spin-polarised): 26 s on 16 vCPUs (AMD EPYC)."]}}